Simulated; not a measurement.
{"formula": "Al7BN8", "space_group": "Cm", "property": "a dopant's or impurity's charge states, levels and formation energy", "of": {"defect": "V on B's site"}, "series": ["Guests on B's site in Al7BN8 (Cm)", "V on B's site in different crystals"], "results": {"r²SCAN": {"method": {"name": "r²SCAN supercell at one k-point, searched from several starting structures in PBEsol, corrected for its size, and set against HSE06's band edges, with the energies of the states that are stable or nearly so from a larger supercell of 240 atoms", "program": "VASP 6.6.1 for the supercells and the alignment of the band edges, and our DFT code for the host's permittivities, gap in HSE06 and competing phases, with our own scripts for the search, the relaxations and the size correction", "known_error": "As it's run here, against 45 measured levels of 3d metals on a site (19 in Si or Ge), this method was 0.21 eV off on average, or 17% of the gap (101% at worst), and mostly too high, where guessing mid-gap is 24% off. Any that it didn't find in the gap (8) count as at its edge. That missed our pass mark, since it often mistook the change from one guest to another. As it's run here, 30 levels of 3d metals were 0.19 eV from measured ones on average, or 22% of their mean depth, and mostly too high. Any that it didn't find in the gap (1) count as at its edge. The tests of the method as it's run here weren't blind: the calculation, and our rules for which values count, were refined after results on those cases had been seen, though nothing was fitted to them. With earlier builds and no larger supercell, a blind test passed our mark on 28 levels of Ti to Cu, nearly all in tetrahedral semiconductors, whose depths were 0.18 eV from measured ones on average (21% of the mean depth), though both in gaps of over 3.5 eV were 0.8 eV too high. Formation energies were checked only for 8 interstitial 3d metals in Si, and were 0.43 eV (16%) from measured ones on average, and mostly too low.", "formation_energies": "They are VASP's, all lowered by 0.12 eV, which is our DFT code's difference from it on single points at a charge of 0, each with its own elements. That is because VASP's PAW files here are lighter."}, "values": {"host_band_gap_in_HSE06_eV": 5.08, "stable_charges": [2, 1, 0, -1], "transition_levels": [{"charges": "+2/+1", "above_valence_band_eV": 1.52, "below_conduction_band_eV": 3.57}, {"charges": "+1/0", "above_valence_band_eV": 2.23, "below_conduction_band_eV": 2.85}, {"charges": "0/-1", "above_valence_band_eV": 4.18, "below_conduction_band_eV": 0.9}], "formation_energy_with_fermi_level_at_valence_band_top_eV": {"+2": -4.8, "+1": -3.29, "0": -1.05, "-1": 3.13, "-2": 8.54}, "formation_energy_with_fermi_level_in_mid_gap_eV": -1.05, "growth_for_these_energies": {"favours_the_defect": "most", "chemical_potentials_from_elements_at_0_K_eV": {"V": -1.68, "B": -1.72}, "in_equilibrium_with": ["the phases into which the crystal would decompose, in its place", "solid VN from the Materials Project", "solid BN from the Materials Project"]}, "unpaired_electrons": {"+2": 0, "+1": 1, "0": 2, "-1": 3}, "capture_of_a_carrier": {"charge_before": 1, "captures": "electron", "zero_phonon_line_eV": 2.85, "relaxation_energy_eV": 0.76, "mean_phonon_energy_meV": 93, "huang_rhys_factor": 8.1, "classical_barrier_to_nonradiative_capture_eV": 1.45, "emission_peak_if_radiative_eV": 2.1, "emission_width_at_300_K_eV": 0.64}}, "bader_charges": {"method": "Bader's partition of r²SCAN's density in our DFT code, on VASP's structures and spins, in units of e. They are usually much smaller than formal charges.", "by_the_cell's_charge": {"+2": {"guest": 2.04, "atom_that_it_replaces": 2.16, "nearest_neighbours": [{"element": "N", "count": 4, "mean_charge": -2.03, "in_the_perfect_crystal": -2.41}]}, "+1": {"guest": 1.9, "atom_that_it_replaces": 2.16, "nearest_neighbours": [{"element": "N", "count": 4, "mean_charge": -2.17, "in_the_perfect_crystal": -2.41}]}, "0": {"guest": 1.69, "atom_that_it_replaces": 2.16, "nearest_neighbours": [{"element": "N", "count": 4, "mean_charge": -2.3, "in_the_perfect_crystal": -2.41}]}, "−1": {"guest": 1.37, "atom_that_it_replaces": 2.16, "nearest_neighbours": [{"element": "N", "count": 4, "mean_charge": -2.4, "in_the_perfect_crystal": -2.41}]}}}, "second_code": {"method": "Our DFT code repeated the stable states in r²SCAN as single points on VASP's structures and spins, with its own PAW files and its own energies of the elements. It then searched each for a lower electronic state, with the spin free and the atoms held. The structures, the band edges, any change in a larger supercell and any hydrogen-like estimate are taken from the first calculation, so those aren't checked.", "levels_above_valence_band": {"(+2/+1)": {"VASP_eV": 1.52, "dft_eV": 1.55, "difference_as_percent_of_the_gap": 0.8}, "(+1/0)": {"VASP_eV": 2.23, "dft_eV": 2.26, "difference_as_percent_of_the_gap": 0.6}, "(0/−1)": {"VASP_eV": 4.18, "dft_eV": 4.2, "difference_as_percent_of_the_gap": 0.3}}, "formation_energy_from_the_elements_in_mid_gap": {"VASP_eV": -0.9, "dft_eV": -1.02, "difference_as_percent": -12.7}, "search_by_charge": {"+2": "It found no state more than 0.05 eV lower.", "+1": "It found no state more than 0.05 eV lower.", "0": "It found no state more than 0.05 eV lower.", "−1": "It found no state more than 0.05 eV lower."}}, "g0w0": {"method": "Our DFT code ran G₀W₀ from r²SCAN, without spin–orbit coupling, on the host's own cell, with a k-mesh of 3×3×3, and on the defect's closed shells, with the supercell's 96 sites and one k-point. A closed shell's quasiparticle gives the level with the atoms held, and our own code corrects that for the cell's size, taking its charge as a point. VASP's energy of the relaxation that follows is added where an electron leaves, and subtracted where one arrives. A level that takes several electrons at once is the mean of its steps. These levels weren't converged in the cell's size or checked against measurements, and a d or f level can depend strongly on the functional from which G₀W₀ starts.", "host's_gap_eV": 5.84, "levels": {"(+2/+1)": {"r²SCAN's_level_as_percent_of_HSE06's_gap": 30, "G₀W₀'s_level_above_its_valence_band_eV": 1.67, "as_percent_of_its_gap": 29, "steps": [{"from_charge": 2, "to_charge": 1, "G₀W₀'s_level_with_the_atoms_held_eV": 2.4, "r²SCAN's_relaxation_energy_eV": 0.77, "change_in_a_larger_supercell_eV": 0.05}]}}}}, "HSE06": {"method": {"name": "HSE06 supercell at one k-point, with the atoms relaxed from where r²SCAN left them after a search in PBEsol, and corrected for its size, with r²SCAN's changes of energy in a larger supercell of 240 atoms", "program": "Our DFT code, after the semilocal runs in VASP 6.6.1, with our own scripts for the search, the relaxations and the size correction", "known_error": "As it's run here, against 45 measured levels of 3d metals on a site (19 in Si or Ge), this method was 0.18 eV off on average, or 16% of the gap (101% at worst), where guessing mid-gap is 24% off. Any that it didn't find in the gap (7) count as at its edge. That missed our pass mark, since it often mistook the change from one guest to another. As it's run here, 30 levels of 3d metals were 0.18 eV from measured ones on average, or 21% of their mean depth. Any that it didn't find in the gap (5) count as at its edge. The tests of the method as it's run here weren't blind: the calculation, and our rules for which values count, were refined after results on those cases had been seen, though nothing was fitted to them."}, "values": {"host_band_gap_eV": 5.04, "stable_charges": [2, 1, 0, -1], "transition_levels": [{"charges": "+2/+1", "above_valence_band_eV": 1.06, "below_conduction_band_eV": 3.99}, {"charges": "+1/0", "above_valence_band_eV": 1.88, "below_conduction_band_eV": 3.17}, {"charges": "0/-1", "above_valence_band_eV": 4.0, "below_conduction_band_eV": 1.04}], "capture_of_a_carrier": {"charge_before": 1, "captures": "electron", "zero_phonon_line_eV": 3.17, "relaxation_energy_eV": 0.87, "mean_phonon_energy_meV": 94, "huang_rhys_factor": 9.2, "classical_barrier_to_nonradiative_capture_eV": 1.51, "emission_peak_if_radiative_eV": 2.3, "emission_width_at_300_K_eV": 0.69}}}, "DD-RSH-CAM": {"method": {"name": "DD-RSH-CAM supercell at one k-point, with the atoms relaxed from where r²SCAN left them after a search in PBEsol, and corrected for its size, with r²SCAN's changes of energy in a larger supercell of 240 atoms", "program": "Our DFT code, after the semilocal runs in VASP 6.6.1, with our own scripts for the search, the relaxations and the size correction", "known_error": "As it's run here, against 42 measured levels of 3d metals on a site (19 in Si or Ge), this method was 0.23 eV off on average, or 19% of the gap (89% at worst), where guessing mid-gap is 24% off. Any that it didn't find in the gap (7) count as at its edge. That missed our pass mark, since it often mistook the change from one guest to another. It gave no value for 3 more. As it's run here, 27 levels of 3d metals were 0.44 eV from measured ones on average, or 51% of their mean depth. We count that as a miss. Any that it didn't find in the gap (7) count as at its edge. It gave no value for 3 more, which may be the harder ones. The tests of the method as it's run here weren't blind: the calculation, and our rules for which values count, were refined after results on those cases had been seen, though nothing was fitted to them."}, "values": {"host_band_gap_eV": 5.89, "stable_charges": [2, 1, 0, -1], "transition_levels": [{"charges": "+2/+1", "above_valence_band_eV": 1.1, "below_conduction_band_eV": 4.79}, {"charges": "+1/0", "above_valence_band_eV": 1.92, "below_conduction_band_eV": 3.98}, {"charges": "0/-1", "above_valence_band_eV": 4.5, "below_conduction_band_eV": 1.39}], "capture_of_a_carrier": {"charge_before": 1, "captures": "electron", "zero_phonon_line_eV": 3.98, "relaxation_energy_eV": 0.97, "mean_phonon_energy_meV": 96, "huang_rhys_factor": 10.2, "classical_barrier_to_nonradiative_capture_eV": 2.32, "emission_peak_if_radiative_eV": 3.01, "emission_width_at_300_K_eV": 0.74}}}}, "agreement": "The functionals r²SCAN, HSE06 and DD-RSH-CAM agree that this defect can turn positive (a donor level) or negative (an acceptor level), and that it is stable at a charge of +2, +1, 0 and −1. A level counts here however deep it is, and needn't dope the crystal. Of the levels that can be compared, (+2/+1) differs most: r²SCAN, HSE06 and DD-RSH-CAM put it 30%, 21% and 19% of the way up their gaps, and differ by 11% of the gap. These results aren't independent: the hybrids start from r²SCAN's structures and spins, or from each other's, and try no other charge, and r²SCAN takes HSE06's band edges.", "formation_energy_from_the_elements_in_mid_gap": {"about": "The guest comes from its element at 0 K, and any atom that it replaces returns to its own, so no compound limits their chemical potentials. The Fermi level is in the middle of HSE06's gap, and each method has its own lowest charge there. The elements have r²SCAN's structures and magnetic orders in each method, but for weak moments and moves worth under 0.05 eV, and any change that r²SCAN found in a larger supercell is added in each. Unless it's noted otherwise, the r²SCAN and rev-vdW-DF2 values are VASP's, shifted by our DFT code's difference from it on single points in r²SCAN. The HSE06 value comes from the same code and supercells as its levels, with no dispersion forces. The rev-vdW-DF2 value comes from single points in VASP on r²SCAN's structures and spins, at each charge within 0.5 eV of the lowest in r²SCAN. HSE06's and rev-vdW-DF2's formation energies haven't been checked against measurements. HSE06's value rests on elemental V, and a hybrid is poorly suited to a metal with partly filled d bands.", "r²SCAN": {"program": "VASP, shifted towards our DFT code", "charge": 0, "energy_eV": -1.02}, "HSE06": {"program": "our DFT code", "charge": 0, "energy_eV": -1.71, "by_charge_with_fermi_level_at_valence_band_top_eV": {"+2": -4.65, "+1": -3.59, "0": -1.71, "−1": 2.29}}, "rev-vdW-DF2": {"program": "VASP, shifted towards our DFT code", "charge": 0, "energy_eV": -0.06}, "agreement": {"on_the_sign": "too near zero to tell", "spread_eV": 1.65, "spread_as_percent_of_the_mean_size": 177}}, "explaining_quantities": {"about": "These are for the first supercell, and the charges that came out stable, except those whose energy is only an estimate. Each functional relaxes from the last one's structure, and stops once it's predicted to gain under 8 meV more (16 in r²SCAN, after its first step), so distances may be a few hundredths of an Å off its own minimum, or still the last one's. One k-point can split bonds that should be equal, by as much as 6% for a soft centre in a narrow gap, and so a splitting of that size doesn't show a real distortion. A guest's move off its site may be false too. Orbitals are Kohn–Sham ones at the supercell's one k-point, which misses the band edges, and count from that functional's own valence-band top with no correction for the cell's charge, so they aren't transition levels. The nearest atoms needn't all be bonded.", "host_band_edges_on_r²SCAN's_structure_with_the_mean_potentials_aligned": {"r²SCAN": {"valence_band_top_eV": 0.0, "conduction_band_bottom_eV": 4.35}, "HSE06": {"valence_band_top_eV": -0.65, "conduction_band_bottom_eV": 4.43}}, "host_static_permittivity_in_r²SCAN_principal_values": [8.9, 9.5, 9.6], "r²SCAN": {"moments_and_shares": "within VASP's atomic spheres", "nearest_atoms_of_the_replaced_atom_Å": {"N": [1.63, 1.68, 1.71, 1.71]}, "by_charge": {"+2": {"nearest_atoms_Å": {"N": [1.83, 1.83, 1.84, 1.84]}, "guest_off_its_site_Å": 0.1, "largest_move_of_a_host_atom_Å": 0.16, "the_cell's_moment_μB": 0, "highest_filled_orbital": {"eV": -0.26, "percent_on_the_guest": 0}, "lowest_empty_orbital": {"eV": 1.65, "percent_on_the_guest": 82}}, "+1": {"no_atom_moved_in_this_functional": true, "nearest_atoms_Å": {"N": [1.89, 1.92, 1.93, 1.93]}, "guest_off_its_site_Å": 0.14, "largest_move_of_a_host_atom_Å": 0.26, "the_cell's_moment_μB": 1, "moment_on_the_guest_μB": 0.97, "highest_filled_orbital": {"eV": 1.2, "percent_on_the_guest": 81}, "lowest_empty_orbital": {"eV": 1.86, "percent_on_the_guest": 84}}, "0": {"nearest_atoms_Å": {"N": [1.99, 2.0, 2.0, 2.03]}, "guest_off_its_site_Å": 0.17, "largest_move_of_a_host_atom_Å": 0.35, "the_cell's_moment_μB": 2, "moment_on_the_guest_μB": 1.81, "highest_filled_orbital": {"eV": 1.78, "percent_on_the_guest": 85}, "lowest_empty_orbital": {"eV": 3.62, "percent_on_the_guest": 82}}, "-1": {"nearest_atoms_Å": {"N": [2.09, 2.11, 2.12, 2.14]}, "guest_off_its_site_Å": 0.24, "largest_move_of_a_host_atom_Å": 0.48, "the_cell's_moment_μB": 3, "moment_on_the_guest_μB": 2.42, "highest_filled_orbital": {"eV": 3.26, "percent_on_the_guest": 83}, "lowest_empty_orbital": {"eV": 4.39, "percent_on_the_guest": 86}}}}, "HSE06": {"moments_and_shares": "Hirshfeld's and Voronoi's, in our DFT code", "nearest_atoms_of_the_replaced_atom_Å": {"N": [1.63, 1.68, 1.71, 1.71]}, "by_charge": {"+2": {"nearest_atoms_Å": {"N": [1.8, 1.81, 1.83, 1.83]}, "guest_off_its_site_Å": 0.09, "largest_move_of_a_host_atom_Å": 0.15, "the_cell's_moment_μB": 0, "highest_filled_orbital": {"eV": -0.27, "percent_on_the_guest": 0}, "lowest_empty_orbital": {"eV": 2.82, "percent_on_the_guest": 68}}, "+1": {"nearest_atoms_Å": {"N": [1.87, 1.91, 1.91, 1.91]}, "guest_off_its_site_Å": 0.13, "largest_move_of_a_host_atom_Å": 0.24, "the_cell's_moment_μB": 1, "moment_on_the_guest_μB": 0.92, "highest_filled_orbital": {"eV": 0.46, "percent_on_the_guest": 56}, "lowest_empty_orbital": {"eV": 3.21, "percent_on_the_guest": 71}}, "0": {"nearest_atoms_Å": {"N": [1.98, 1.99, 1.99, 2.01]}, "guest_off_its_site_Å": 0.16, "largest_move_of_a_host_atom_Å": 0.34, "the_cell's_moment_μB": 2, "moment_on_the_guest_μB": 1.77, "highest_filled_orbital": {"eV": 1.1, "percent_on_the_guest": 67}, "lowest_empty_orbital": {"eV": 4.76, "percent_on_the_guest": 56}}, "-1": {"nearest_atoms_Å": {"N": [2.1, 2.1, 2.12, 2.13]}, "guest_off_its_site_Å": 0.23, "largest_move_of_a_host_atom_Å": 0.49, "the_cell's_moment_μB": 3, "moment_on_the_guest_μB": 2.47, "highest_filled_orbital": {"eV": 3.06, "percent_on_the_guest": 64}, "lowest_empty_orbital": {"eV": 5.6, "percent_on_the_guest": 56}}}}, "DD-RSH-CAM": {"moments_and_shares": "Hirshfeld's and Voronoi's, in our DFT code", "nearest_atoms_of_the_replaced_atom_Å": {"N": [1.63, 1.68, 1.71, 1.71]}, "by_charge": {"+2": {"nearest_atoms_Å": {"N": [1.79, 1.8, 1.82, 1.82]}, "guest_off_its_site_Å": 0.08, "largest_move_of_a_host_atom_Å": 0.14, "the_cell's_moment_μB": 0, "highest_filled_orbital": {"eV": -0.29, "percent_on_the_guest": 0}, "lowest_empty_orbital": {"eV": 4.12, "percent_on_the_guest": 67}}, "+1": {"nearest_atoms_Å": {"N": [1.86, 1.9, 1.9, 1.9]}, "guest_off_its_site_Å": 0.13, "largest_move_of_a_host_atom_Å": 0.23, "the_cell's_moment_μB": 1, "moment_on_the_guest_μB": 0.96, "highest_filled_orbital": {"eV": -0.25, "percent_on_the_guest": 4}, "lowest_empty_orbital": {"eV": 4.46, "percent_on_the_guest": 70}}, "0": {"nearest_atoms_Å": {"N": [1.99, 2.0, 2.0, 2.01]}, "guest_off_its_site_Å": 0.14, "largest_move_of_a_host_atom_Å": 0.34, "the_cell's_moment_μB": 2, "moment_on_the_guest_μB": 1.81, "highest_filled_orbital": {"eV": 0.13, "percent_on_the_guest": 44}, "lowest_empty_orbital": {"eV": 5.99, "percent_on_the_guest": 50}}, "-1": {"nearest_atoms_Å": {"N": [2.12, 2.12, 2.14, 2.15]}, "guest_off_its_site_Å": 0.22, "largest_move_of_a_host_atom_Å": 0.5, "the_cell's_moment_μB": 3, "moment_on_the_guest_μB": 2.56, "highest_filled_orbital": {"eV": 2.55, "percent_on_the_guest": 63}, "lowest_empty_orbital": {"eV": 6.74, "percent_on_the_guest": 1}}}}}, "structure": {"host": {"relaxed_in": "r²SCAN", "relaxed_by": "our DFT code", "cell": {"a": 9.766, "b": 6.092, "c": 7.183, "beta": 132.7}, "sites": [["Al", "2a", 0, 0, 0], ["Al", "2a", 0.0951, 0, 0.6771], ["Al", "2a", 0.5158, 0, 0.004], ["Al", "4b", 0.2637, 0.2519, 0.5113], ["Al", "4b", 0.3422, 0.2447, 0.1726], ["B", "2a", 0.5887, 0, 0.6741], ["N", "2a", 0.3234, 0, 0.0039], ["N", "2a", 0.4203, 0, 0.671], ["N", "2a", 0.7938, 0, 0.9766], ["N", "2a", 0.9055, 0, 0.6749], ["N", "4b", 0.0727, 0.2707, 0.5221], ["N", "4b", 0.1504, 0.2458, 0.1743]], "starting_structure": "an ordered model of a disordered alloy, made by putting other elements into a structure from the Materials Project or the Crystallography Open Database and relaxing it with the learned potential PET-OMat"}, "defect_in_r²SCAN": {"supercell_vectors_Å": [[9.766, 0.0, 0.005], [4.883, -9.137, 0.003], [-0.018, 0.0, -10.558]], "the_16_nearest_atoms_from_the_guest_by_charge_Å": {"+2": [["N", -1.83, 0.0, -0.01], ["N", 0.48, 0.0, 1.77], ["N", 0.54, -1.53, -0.86], ["N", 0.54, 1.53, -0.86], ["N", 2.93, 0.0, 0.02], ["Al", 2.42, 0.0, 1.8], ["Al", 2.5, -1.56, -0.87], ["Al", 2.5, 1.56, -0.87], ["Al", -2.48, 0.0, 1.83], ["Al", -0.07, -1.53, -2.73], ["Al", -0.08, 1.53, -2.72], ["Al", -2.55, -1.59, -0.88], ["Al", -2.55, 1.59, -0.88], ["Al", -0.06, -3.14, 0.05], ["Al", -0.06, 3.14, 0.05], ["Al", -0.06, -1.62, 2.73]], "+1": [["N", 0.43, 0.0, 1.84], ["N", -1.92, 0.0, -0.01], ["N", 0.53, 1.6, -0.93], ["N", 0.53, -1.6, -0.93], ["N", 2.86, 0.0, 0.01], ["Al", 2.35, 0.0, 1.79], ["Al", 2.44, -1.57, -0.89], ["Al", 2.44, 1.57, -0.89], ["Al", -2.53, 0.0, 1.78], ["Al", -0.09, 3.13, 0.01], ["Al", -0.1, -3.13, 0.01], ["Al", -0.11, 1.54, -2.73], ["Al", -0.11, -1.54, -2.73], ["Al", -2.58, 1.56, -0.88], ["Al", -2.58, -1.57, -0.88], ["Al", -0.11, 1.61, 2.72]], "0": [["N", 0.45, 0.0, 1.94], ["N", 0.52, 1.68, -0.94], ["N", 0.52, -1.69, -0.94], ["N", -2.03, 0.0, 0.01], ["N", 2.8, 0.0, 0.03], ["Al", 2.31, 0.0, 1.84], ["Al", 2.39, -1.58, -0.88], ["Al", 2.39, 1.58, -0.88], ["Al", -0.13, 1.55, -2.69], ["Al", -0.13, -1.55, -2.68], ["Al", -2.55, 0.0, 1.79], ["Al", -0.12, 3.13, 0.03], ["Al", -0.12, -3.13, 0.03], ["Al", -2.61, 1.55, -0.84], ["Al", -2.61, -1.55, -0.84], ["Al", -0.13, -1.59, 2.74]], "-1": [["N", 0.49, -1.78, -0.98], ["N", 0.4, 0.03, 2.07], ["N", 0.5, 1.82, -0.97], ["N", -2.14, 0.02, 0.04], ["N", 2.73, 0.02, 0.06], ["Al", 2.23, 0.03, 1.87], ["Al", 2.32, -1.57, -0.86], ["Al", 2.32, 1.62, -0.86], ["Al", -0.2, -1.52, -2.65], ["Al", -0.2, 1.57, -2.63], ["Al", -0.19, -3.12, 0.04], ["Al", -0.18, 3.16, 0.05], ["Al", -2.61, 0.03, 1.8], ["Al", -2.67, -1.52, -0.81], ["Al", -0.2, -1.55, 2.77], ["Al", -2.66, 1.56, -0.8]]}}}, "notes": {"on all the methods": ["Charges from +2 to −2 were calculated, in a supercell of 96 atoms whose images lie 9.8 Å apart. There, at one mean-value k-point, away from Γ, VASP relaxed 58 defect structures with PBEsol, and then, with r²SCAN, the best at each charge that the defect held. A relaxation stops, often at its first step in the second functional, once it is predicted to gain under 4 meV more in the first or 8 meV in the second (16 after its first step), and that gain is counted. One that runs out of steps may have up to 50 meV left. The size correction (after Kumagai and Oba) uses a static permittivity of 8.9 to 9.6 by axis. Of the structures in PBEsol, 28 began from random distortions, at charges of +2, +1, 0, −1 and −2. Where PBEsol left other forms near the best there, the lowest few were relaxed in r²SCAN too. That stage found no clearly lower state that is counted.", "Only the nearest neighbours are listed, so longer bonds may be left out.", "Every value leaves out spin–orbit coupling, which in r²SCAN hardly changes the host's gap.", "The host was relaxed with its symmetry kept. On a coarser k-mesh that both codes took, VASP's gap with the supercell's PAW files differs from our DFT code's in HSE06 by −0.005 eV (−0.1%), and in DD-RSH-CAM by −0.019 eV (−0.3%).", "DD-RSH-CAM's share of exact exchange comes from the electronic permittivity in r²SCAN, and wasn't made self-consistent. Fitted to the screening in the random-phase approximation on r²SCAN's bands, its inverse range is 1.45 Å⁻¹.", "The search can still miss a lower structure. In 91 settled defects of a random sample, twelve further random starting structures at each charge that they held lowered the least energy at some Fermi level by over 0.1 eV in 11, in r²SCAN's first supercell. The median of those falls was 0.4 eV (17% of the gap), and the largest 1.9 eV. Counting unstable charges too, 27 of 424 states fell by over 0.1 eV. This record's values include no such further random structures.", "To scale any error here, 0.1 eV is 2% of this crystal's gap in HSE06. The tests and other runs of ours that the methods' notes cite mostly used earlier builds of the programs."], "on r²SCAN": ["Its formation energy is below zero at every Fermi level, so either the crystal takes up this defect in bulk, or a competing phase that would limit it isn't listed.", "Aligned by the mean electrostatic potential, HSE06's valence-band top lies 0.65 eV below r²SCAN's, and its conduction-band bottom 0.08 eV above r²SCAN's, whose gap is 4.35 eV with the supercell's settings. Unless it is said below, a deep level stays put while those edges move, so its depth changes by that edge's shift.", "With r²SCAN, VASP also relaxed the states that are stable or nearly so in a larger supercell, of 240 atoms whose images lie 14.4 Å apart, and corrected them likewise. That changed their energies by −0.10 eV at +2, −0.05 eV at +1, −0.06 eV at 0 and −0.13 eV at −1. The results include those changes, while the structures and the relaxation that follows a capture are the first cell's. Any other charge takes the change of the nearest one that was repeated. Counting from the valence-band top, the first cell alone gave (+2/+1) at 1.47 eV; (+1/0) at 2.24 eV; (0/−1) at 4.26 eV.", "At a charge of +2, it has 4 N at 1.83 Å, where B had 4 N at 1.63 to 1.71 Å. At a charge of +1, with one unpaired electron and 92% of the atoms' spin on one V, it has 4 N at 1.89 to 1.93 Å, where B had 4 N at 1.63 to 1.71 Å. At a charge of 0, with two unpaired electrons and 97% of the atoms' spin on one V, it has 4 N at 1.99 to 2.03 Å, where B had 4 N at 1.63 to 1.71 Å. At a charge of −1, with three unpaired electrons and 97% of the atoms' spin on one V, it has 4 N at 2.09 to 2.14 Å, where B had 4 N at 1.63 to 1.71 Å.", "These energies put the crystal 135 meV per atom above its competing phases of other formulas, so it is taken as level with them, which narrows the chemical potentials' range or fixes them.", "At a charge of +1 the defect can capture an electron from the conduction-band bottom, which frees 2.85 eV. The atoms then move, by 0.9 amu^½ Å in mass-weighted distance, and give 0.76 eV to phonons, so the emission peaks at 2.10 eV. Of that relaxation, 0.24 eV is the correction for the cell's size, mostly for the ions' polarisation beyond it. The motion and its forces are only those within the cell. By the forces that set off that motion, the phonons' mean energy is 93 meV, and so the Huang–Rhys factor is 8.1. That makes the band 0.62 eV wide at half its height in the cold, and 0.64 eV at 300 K. The two states' parabolas cross 1.5 eV up, which is the classical barrier to capture without light. Any error in HSE06's gap passes into these energies. Stiff modes rule the phonons' mean energy, so the Huang–Rhys factor is a lower bound. This isn't the light of a transition within V's own d or f shells, which wasn't calculated. The electron is taken from its band's edge, though by this method it first traps itself in this crystal, by perhaps 0.32 eV, which would lower the zero-phonon line by as much. In our tests of an earlier version of this method in GaN, emission peaks were 0.15 to 0.9 eV too low, or 4 to 26% of its gap.", "Where V has a partly filled d or f shell, its levels are less sure, since r²SCAN misplaces such a shell.", "N₂ is taken as no richer than at 1000 K and 1 bar, and all else is at 0 K. No growth is in equilibrium with so unstable a crystal. ", "HSE06 often makes so wide a gap too narrow, by a few tenths of an eV or, in the widest, by over 2 eV, so levels may lie further from one edge or both than is given, and one just inside the true gap may be missed. The edges' error also passes into the formation energies of charged states, and of those with a shallow or localised carrier.", "The chemical potentials rest on energies at 0 K in r²SCAN, by our DFT code, of the elements, the host and any competing phases, each relaxed within its symmetry and searched for lower magnetic states in small cells. Those phases were picked from lists of known and predicted crystals by earlier calculations and learned potentials' estimates, so one may have been missed. Unmeasured cells that seem to be only the host with a little of the guest weren't counted.", "The formation energy depends only on the difference between the two chemical potentials, and other pairs may give the same."], "on HSE06": ["Our DFT code then relaxed the perfect cell and five of the defect's structures in HSE06, on the same lattice. The perfect cell's atoms moved by up to 0.01 Å, which gained 0.01 eV, and the defect's structures were given the same moves beforehand. The valence-band top and the gap of 5.04 eV are HSE06's by our DFT code for the crystal's own cell, whose atoms were relaxed likewise, but on a k-mesh and with its symmetry kept. That narrowed the gap by 0.04 eV.", "At each structure's end our DFT code searched for a lower electronic state, with the net spin free. The atoms were held in that search, so it can miss a state that is lower only once they have moved. For the states that count it found none more than 0.03 eV lower.", "With r²SCAN, VASP also relaxed the states that are stable or nearly so in a larger supercell, of 240 atoms whose images lie 14.4 Å apart, and corrected them likewise. That changed their energies by −0.10 eV at +2, −0.05 eV at +1, −0.06 eV at 0 and −0.13 eV at −1. HSE06 wasn't run in that cell, and its energies at those charges are given the same changes. Any other charge takes the change of the nearest one that was repeated.", "As the Fermi level rises through the gap, the defect's charge goes from +2 to +1, then 0, then −1. (+2/+1) lies 1.06 eV above the valence-band top and 3.99 eV below the conduction-band bottom. (+1/0) lies 1.88 eV above the valence-band top and 3.17 eV below the conduction-band bottom. (0/−1) lies 4.00 eV above the valence-band top and 1.04 eV below the conduction-band bottom.", "Counting from the valence-band top, the study from r²SCAN's energies, in HSE06's gap of 5.08 eV on r²SCAN's structure, has (+2/+1) at 1.52 eV; (+1/0) at 2.23 eV; (0/−1) at 4.19 eV.", "At a charge of +2, it has 4 N at 1.82 Å, where B had 4 N at 1.63 to 1.71 Å. At a charge of +1, with one unpaired electron and 91% of the atoms' spin on one V, it has 4 N at 1.87 to 1.91 Å, where B had 4 N at 1.63 to 1.71 Å. At a charge of 0, with two unpaired electrons and 89% of the atoms' spin on one V, it has 4 N at 1.98 to 2.01 Å, where B had 4 N at 1.63 to 1.71 Å. At a charge of −1, with three unpaired electrons and 83% of the atoms' spin on one V, it has 4 N at 2.10 to 2.13 Å, where B had 4 N at 1.63 to 1.71 Å.", "The defect's own relaxation in HSE06 gained 0.02 eV at +2, 0.01 eV at +1, 0.01 eV at 0, 0.01 eV at −1 and 0.02 eV at −2.", "At a charge of +1 the defect can capture an electron from the conduction-band bottom, which frees 3.17 eV. The atoms then move, by 0.9 amu^½ Å in mass-weighted distance, and give 0.87 eV to phonons, so the emission peaks at 2.30 eV. Of that relaxation, 0.25 eV is the correction for the cell's size, mostly for the ions' polarisation beyond it. The motion and its forces are only those within the cell. By the forces that set off that motion, the phonons' mean energy is 94 meV, and so the Huang–Rhys factor is 9.2. That makes the band 0.67 eV wide at half its height in the cold, and 0.69 eV at 300 K. The two states' parabolas cross 1.5 eV up, which is the classical barrier to capture without light. Any error in HSE06's gap passes into these energies. Stiff modes rule the phonons' mean energy, so the Huang–Rhys factor is a lower bound. This isn't the light of a transition within V's own d or f shells, which wasn't calculated. This hybrid's light, as it's calculated here, wasn't checked against measurement.", "Where V has a partly filled d or f shell, its levels are less sure, since its starting structures and spins come from semilocal functionals, and a hybrid too can misplace such a shell.", "HSE06 often makes so wide a gap too narrow, by a few tenths of an eV or, in the widest, by over 2 eV, so levels may lie further from one edge or both than is given, and one just inside the true gap may be missed."], "on DD-RSH-CAM": ["Our DFT code then relaxed the perfect cell and five of the defect's structures in DD-RSH-CAM, on the same lattice. The perfect cell's atoms hardly moved. The valence-band top and the gap of 5.89 eV are DD-RSH-CAM's by our DFT code for the crystal's own cell, whose atoms were relaxed likewise, but on a k-mesh and with its symmetry kept. That hardly changed the gap. DD-RSH-CAM's share of exact exchange falls from 100% at short range to 23% at long range, which is the inverse of the crystal's electronic permittivity, and is half way between at 0.3 Å.", "At each structure's end our DFT code searched for a lower electronic state, with the net spin free. The atoms were held in that search, so it can miss a state that is lower only once they have moved. For the states that count it found none more than 0.03 eV lower.", "With r²SCAN, VASP also relaxed the states that are stable or nearly so in a larger supercell, of 240 atoms whose images lie 14.4 Å apart, and corrected them likewise. That changed their energies by −0.10 eV at +2, −0.05 eV at +1, −0.06 eV at 0 and −0.13 eV at −1. DD-RSH-CAM wasn't run in that cell, and its energies at those charges are given the same changes. Any other charge takes the change of the nearest one that was repeated.", "As the Fermi level rises through the gap, the defect's charge goes from +2 to +1, then 0, then −1. (+2/+1) lies 1.10 eV above the valence-band top and 4.79 eV below the conduction-band bottom. (+1/0) lies 1.92 eV above the valence-band top and 3.98 eV below the conduction-band bottom. (0/−1) lies 4.50 eV above the valence-band top and 1.39 eV below the conduction-band bottom.", "Counting from the valence-band top, the study from r²SCAN's energies, in HSE06's gap of 5.1 eV, has (+2/+1) at 1.52 eV; (+1/0) at 2.23 eV; (0/−1) at 4.19 eV. That puts (+2/+1) 3.57 eV, (+1/0) 2.85 eV and (0/−1) 0.90 eV below HSE06's conduction-band bottom.", "At a charge of +2, it has 4 N at 1.81 Å, where B had 4 N at 1.63 to 1.71 Å. At a charge of +1, with one unpaired electron and 92% of the atoms' spin on one V, it has 4 N at 1.86 to 1.90 Å, where B had 4 N at 1.63 to 1.71 Å. At a charge of 0, with two unpaired electrons and 90% of the atoms' spin on one V, it has 4 N at 2.00 Å, where B had 4 N at 1.63 to 1.71 Å. At a charge of −1, with three unpaired electrons and 85% of the atoms' spin on one V, it has 4 N at 2.12 to 2.15 Å, where B had 4 N at 1.63 to 1.71 Å.", "The defect's own relaxation in DD-RSH-CAM gained 0.05 eV at +2, 0.03 eV at +1, 0.01 eV at 0, 0.03 eV at −1 and 0.04 eV at −2.", "At a charge of +1 the defect can capture an electron from the conduction-band bottom, which frees 3.98 eV. The atoms then move, by 1.0 amu^½ Å in mass-weighted distance, and give 0.97 eV to phonons, so the emission peaks at 3.01 eV. Of that relaxation, 0.25 eV is the correction for the cell's size, mostly for the ions' polarisation beyond it. The motion and its forces are only those within the cell. By the forces that set off that motion, the phonons' mean energy is 96 meV, and so the Huang–Rhys factor is 10. That makes the band 0.72 eV wide at half its height in the cold, and 0.74 eV at 300 K. The two states' parabolas cross 2.3 eV up, which is the classical barrier to capture without light. Any error in DD-RSH-CAM's gap passes into these energies. Stiff modes rule the phonons' mean energy, so the Huang–Rhys factor is a lower bound. This isn't the light of a transition within V's own d or f shells, which wasn't calculated. This hybrid's light, as it's calculated here, wasn't checked against measurement.", "Where V has a partly filled d or f shell, its levels are less sure, since its starting structures and spins come from semilocal functionals, and a hybrid too can misplace such a shell."]}, "run_times": ["HSE06 single point, with a search for lower states, in our DFT code, 2 runs (96 atoms): 156 to 798 s each on 8 vCPUs (AMD EPYC, Intel Xeon).", "HSE06 relaxation, with a search for lower states, in our DFT code, 6 runs (96 atoms): 151 to 1,470 s each on 8 vCPUs (AMD EPYC, Intel Xeon).", "HSE06 band edges of the host in our DFT code (16 atoms): 18 s on 16 vCPUs (AMD EPYC).", "HSE06 relaxation of the host's own cell in our DFT code (16 atoms): 50 s on 8 vCPUs (AMD EPYC).", "HSE06 band edges of the host in our DFT code (16 atoms): 128 s on 8 vCPUs (Intel Xeon).", "DD-RSH-CAM single point, with a search for lower states, in our DFT code, 2 runs (96 atoms): 243 to 961 s each on 8 vCPUs (AMD EPYC, Intel Xeon).", "DD-RSH-CAM relaxation, with a search for lower states, in our DFT code, 6 runs (96 atoms): 151 to 4,054 s each on 8 vCPUs (AMD EPYC, Intel Xeon).", "DD-RSH-CAM band edges of the host in our DFT code (16 atoms): 27 s on 16 vCPUs (AMD EPYC).", "DD-RSH-CAM relaxation of the host's own cell in our DFT code (16 atoms): 93 s on 8 vCPUs (AMD EPYC).", "DD-RSH-CAM band edges of the host in our DFT code (16 atoms): 83 s on 8 vCPUs (AMD EPYC).", "HSE06 single point of a reference in our DFT code, 2 runs (1 to 12 atoms): 19 to 29 s each on 8 vCPUs (AMD EPYC).", "r²SCAN single point, with a search for lower states, in our DFT code, 5 runs (96 atoms): 30 to 236 s each on 8 vCPUs (AMD EPYC, Intel Xeon).", "r²SCAN single point of a reference in our DFT code, 2 runs (1 to 12 atoms): 3 to 5 s each on 8 vCPUs (AMD EPYC, Intel Xeon).", "G₀W₀ of the host in our DFT code (16 atoms): 20 s on 16 vCPUs (AMD EPYC).", "G₀W₀ of a doped supercell in our DFT code (96 atoms): 92 s on 16 vCPUs (Intel Xeon)."]}